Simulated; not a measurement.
{"formula": "Na6U2Mo4O21", "space_group": "P-1", "property": "relaxed structure and formation energy", "method": {"name": "r²SCAN", "program": "dft", "known_error": "On compounds of Pa to Cm in our tests, with or without rVV10, it missed over 50 measured formation enthalpies by 0.07 to 0.08 eV per atom and 147 volumes by 2.2% on average."}, "notes": ["A learned potential took the relaxation's first steps, and DFT finished it. No distortion of lower symmetry was looked for, except any that an order of spins or orbitals brings, so the crystal may be unstable against one.", "The values with spin–orbit coupling rest on a further run, with no atom moved. All the others leave it out. With Pa to Cm we haven't tested the coupling's effect on the formation energy against measurement, and it can differ much between functionals and between programs.", "The hull is built from a list of measured and predicted phases of these elements, in the same method. Most of those were relaxed by a learned potential and then loosely by DFT, which in a few left the potential's cell as it was.", "In our tests the cohesive energies of 22 transition metals missed by 0.4 eV per atom on average, and a compound carries its elements' errors in proportion.", "In our tests the cohesive energies of Th to Cm missed by up to 1 eV per atom.", "A label such as Na1 counts that element's sites, in the structure's order.", "The formation energy is relative to bcc Na, α-U, bcc Mo and O₂ molecules.", "Our list of phases has no other structure of this formula, so none was compared.", "Uranium has no stable isotope, so this crystal is radioactive.", "Where empty 5f levels set the gap, that in r²SCAN can be far narrower than a hybrid functional's, and we haven't tested it against measurement.", "With spin–orbit coupling a gap in r²SCAN is usually too narrow, so it needn't be nearer the real one than the gap without."], "caution": "Some of these results are doubtful; see the notes after them.", "values": {"formation_energy_eV_per_atom": -2.485, "energy_above_hull_meV_per_atom": 0, "cohesive_energy_eV_per_atom": 5.5, "band_gap_eV": 2.47, "gap_is_direct": false, "least_direct_gap_eV": 2.49, "density_g_per_cm3": 4.75, "volume_Å3_per_atom": 14.12, "magnetic_order": "none", "formation_energy_with_spin_orbit_eV_per_atom": -2.495, "band_gap_with_spin_orbit_eV": 2.11, "least_direct_gap_with_spin_orbit_eV": 2.13, "dimensions_of_bonding": 3, "is_polar": false, "nearest_neighbours_Å": {"Mo–O": 1.72, "U–O": 1.84, "Na–O": 2.28}, "neighbours": {"Na1": "7 O at 2.28 to 2.86 Å", "Na2": "7 O (6 at 2.29 to 2.57 and 1 at 3.08 Å)", "Na3": "7 O at 2.42 to 2.96 Å", "U": "7 O (2 at 1.84 and 5 at 2.12 to 2.53 Å, the nearest two 178° apart) [distorted UO₇ pentagonal bipyramid]", "Mo1 and Mo2": "4 O at 1.72 to 1.83 Å [MoO₄ tetrahedron, angles 103 to 119°]", "O1": "2 U at 2.12 Å (180° apart) and 2 Na at 3.08 Å", "O2 and O11": "1 Mo at 1.76 to 1.82 Å, 1 Na at 2.28 to 2.43 Å and 1 U at 2.34 to 2.53 Å", "O3 and O10": "1 U at 1.84 Å and 3 Na at 2.33 to 2.69 Å", "O4 and O5": "1 Mo at 1.74 to 1.78 Å and 2 Na at 2.34 to 2.42 Å", "O6": "1 Mo at 1.83 Å, 1 U at 2.38 Å and 2 Na at 2.46 and 2.62 Å", "O7": "1 Mo at 1.72 Å and 2 Na at 2.28 and 2.96 Å", "O8": "1 Mo at 1.82 Å, 1 U at 2.35 Å and 1 Na at 2.72 Å", "O9": "1 Mo at 1.75 Å and 3 Na (1 at 2.29, 1 at 2.58 and 1 at 2.86 Å)"}, "shortest_distances_of_other_pairs_Å": {"Na–U": 3.47, "Na–Mo": 3.47, "Na–Na": 3.57, "Mo–Mo": 3.59, "U–Mo": 3.71}, "lowest_mixture_of_other_formulas": [{"formula": "Na2Mo2O7", "space_group": "Cmce", "share_of_atoms": 0.667, "formation_energy_eV_per_atom": -2.205, "structure_is_from": "the Materials Project"}, {"formula": "Na2U2O7", "space_group": "C2/m", "share_of_atoms": 0.333, "formation_energy_eV_per_atom": -3.025, "structure_is_from": "the Materials Project"}], "energy_above_that_mixture_meV_per_atom": -7}, "measured": ["Measured at an unlisted temperature: a = 7.637 Å, b = 8.164 Å, c = 8.746 Å, α = 72.33°, β = 79.36° and γ = 65.79° (Krivovichev and Burns, The Canadian Mineralogist, 2001; COD 9004620). The relaxed volume is 1.4% smaller. In the measured cell, the relaxed fractional coordinates put every atom within 0.08 Å of its measured place.", "Measured: volume 14.33 Å³/atom (diffraction)."], "structure": {"cell": {"a": 7.621, "b": 8.133, "c": 8.692, "alpha": 72.58, "beta": 79.51, "gamma": 65.31}, "sites": [["Na", "2i", 0.0473, 0.7589, 0.5096], ["Na", "2i", 0.2703, 0.0928, 0.1534], ["Na", "2i", 0.456, 0.3965, 0.8501], ["U", "2i", 0.2159, 0.9205, 0.8144], ["Mo", "2i", 0.0649, 0.5797, 0.1444], ["Mo", "2i", 0.44, 0.2522, 0.5169], ["O", "1a", 0, 0, 0], ["O", "2i", 0.0026, 0.2639, 0.7327], ["O", "2i", 0.0408, 0.9103, 0.7013], ["O", "2i", 0.1488, 0.3559, 0.2732], ["O", "2i", 0.1514, 0.3627, 0.9455], ["O", "2i", 0.2576, 0.6293, 0.0043], ["O", "2i", 0.2723, 0.4603, 0.5539], ["O", "2i", 0.3257, 0.0842, 0.572], ["O", "2i", 0.3855, 0.8169, 0.3461], ["O", "2i", 0.3989, 0.9256, 0.9231], ["O", "2i", 0.4518, 0.6978, 0.6871]], "relaxed_in": "r²SCAN", "before_relaxation": {"source": "a measured one from the Crystallography Open Database", "space_group": "P-1", "cell": {"a": 7.637, "b": 8.164, "c": 8.746, "alpha": 72.33, "beta": 79.36, "gamma": 65.79}, "sites": [["Na", "2i", 0.0551, 0.7535, 0.5116], ["Na", "2i", 0.2695, 0.0953, 0.1555], ["Na", "2i", 0.4562, 0.3998, 0.8463], ["U", "2i", 0.2126, 0.9244, 0.8142], ["Mo", "2i", 0.0628, 0.5865, 0.1443], ["Mo", "2i", 0.4451, 0.2474, 0.514], ["O", "1a", 0, 0, 0], ["O", "2i", 0.004, 0.261, 0.7316], ["O", "2i", 0.043, 0.908, 0.7028], ["O", "2i", 0.145, 0.3631, 0.2714], ["O", "2i", 0.15, 0.358, 0.9448], ["O", "2i", 0.255, 0.633, 0.0044], ["O", "2i", 0.282, 0.454, 0.5514], ["O", "2i", 0.324, 0.083, 0.5685], ["O", "2i", 0.379, 0.821, 0.353], ["O", "2i", 0.393, 0.936, 0.9189], ["O", "2i", 0.451, 0.7026, 0.6891]]}}, "notes_on_the_results": {"notes": ["Through its 7 O, Na1 shares a face with 1 U, edges with 3 Na, and corners with 2 Na, 1 U and 5 Mo. Through its 7 O, Na2 shares edges with 5 Na and 2 U, and corners with 1 Na, 1 U and 3 Mo. Through its 7 O, Na3 shares edges with 3 Na, 2 U and 1 Mo, and corners with 2 Na and 4 Mo. Through its 7 O, U shares a face with 1 Na, edges with 4 Na, and corners with 2 Na, 1 U and 4 Mo. Through its 4 O, Mo1 shares corners with 7 Na and 2 U. Through its 4 O, Mo2 shares an edge with 1 Na, and corners with 5 Na and 2 U.", "The relaxed crystal is itself among the listed phases, one from the Materials Project, and the Materials Project or the COD lists a sample in its space group.", "No moments survive from a start with parallel spins.", "The band gap is indirect, from the zone-boundary point k = (0, 0, 0.5) to the zone-boundary point k = (0, 0.5, 0). The least direct gap lies at a point near k = (0.02, −0.11, 0.3). Here k is in the reciprocal axes of the conventional cell.", "Its band edges weren't searched for again with spin–orbit coupling, so its gap with that may be too wide."]}, "run_times": {"relaxation_and_ground_state": ["The learned potential PET-OMat, first guess at the structure, which DFT may not use (33 atoms): 16 s on 4 vCPUs (Intel Xeon).", "r²SCAN single point, 2 runs (33 atoms): 38 s (100 k-points) and 45 s (3×3×3 k-mesh, spin-polarised) on 16 vCPUs (AMD EPYC).", "r²SCAN single point (33 atoms, 18 k-points): 32 s on 4 vCPUs (AMD EPYC).", "r²SCAN relaxation (33 atoms, 3×3×3 k-mesh, 10 steps): 1.8 min on 16 vCPUs (AMD EPYC).", "r²SCAN single point with band energies, 2 runs (33 atoms, 3×3×3 k-mesh): 31 s (bands at 44 k-points) and 39 s (bands at 93 k-points) on 16 vCPUs (AMD EPYC).", "r²SCAN+SOC single point with band energies (33 atoms, 18 k-points, bands at 13 k-points): 3.9 min on 16 vCPUs (Intel Xeon).", "Together these used 2.3 vCPU-hours."]}}